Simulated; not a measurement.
{"formula": "BaSrAuZn", "space_group": "Amm2", "property": "relaxed structure and formation energy", "method": {"name": "r²SCAN", "program": "dft", "known_error": "On alloys and other crystals with few anions or none in our tests, it missed measured formation enthalpies by 0.05 eV per atom and volumes by 1.5% on average. Its competing phases and elements may have used any of our builds. Put on one zero, their energies agreed within 0.13 meV per atom in nine of ten, but about one magnetic run in fifty ended in another state."}, "notes": ["A learned potential took the relaxation's first steps, and DFT finished it. No distortion of lower symmetry was looked for, except any that an order of spins or orbitals brings, so the crystal may be unstable against one.", "The values with spin–orbit coupling rest on a further run, with no atom moved. All the others leave it out.", "The hull is built from a list of measured and predicted phases of these elements, in the same method. Most of those were relaxed by a learned potential and then loosely by DFT, which in a few left the potential's cell as it was.", "In our tests the cohesive energies of 22 transition metals missed by 0.4 eV per atom on average, and a compound carries its elements' errors in proportion.", "The states at the Fermi level are averaged over about 0.1 eV.", "The formation energy is relative to bcc Ba, fcc Sr (ferromagnetic in r²SCAN, unlike the real metal; the moments lower that metal by about 8 meV per Sr atom), fcc Au and hcp Zn.", "Our list of phases has no other structure of this formula, so none was compared."], "values": {"formation_energy_eV_per_atom": -0.492, "energy_above_hull_meV_per_atom": 23, "cohesive_energy_eV_per_atom": 2.67, "band_gap_eV": 0.0, "states_at_fermi_level_per_eV_per_atom": 0.71, "unenhanced_sommerfeld_coefficient_mJ_per_K2_per_mol_of_atoms": 1.68, "density_g_per_cm3": 6.21, "volume_Å3_per_atom": 32.58, "magnetic_order": "none", "formation_energy_with_spin_orbit_eV_per_atom": -0.499, "band_gap_with_spin_orbit_eV": 0.0, "states_at_fermi_level_with_spin_orbit_per_eV_per_atom": 0.65, "dimensions_of_bonding": 3, "is_polar": true, "nearest_neighbours_Å": {"Au–Zn": 2.69, "Sr–Zn": 3.29, "Ba–Au": 3.44}, "neighbours": {"Ba": "3 Au (2 at 3.44 and 1 at 3.52 Å), 4 Zn at 3.47 Å and 6 Sr (2 at 4.13 and 4 at 4.20 Å)", "Sr": "3 Zn (2 at 3.29 and 1 at 3.73 Å), 4 Au at 3.41 Å and 6 Ba (2 at 4.13 and 4 at 4.20 Å)", "Au": "2 Zn at 2.69 Å (118° apart), 4 Sr at 3.41 Å and 3 Ba (2 at 3.44 and 1 at 3.52 Å)", "Zn": "2 Au at 2.69 Å (118° apart), 3 Sr (2 at 3.29 and 1 at 3.73 Å) and 4 Ba at 3.47 Å"}, "lowest_mixture_of_other_formulas": [{"formula": "Ba2Zn3", "space_group": "Immm", "share_of_atoms": 0.417, "formation_energy_eV_per_atom": -0.215, "structure_is_from": "Alexandria"}, {"formula": "Ba2Sr3Au4", "space_group": "P2_1/c", "share_of_atoms": 0.375, "formation_energy_eV_per_atom": -0.75, "structure_is_from": "Alexandria"}, {"formula": "Sr3Au2", "space_group": "R-3", "share_of_atoms": 0.208, "formation_energy_eV_per_atom": -0.693, "structure_is_from": "the Materials Project"}], "energy_above_that_mixture_meV_per_atom": 23}, "structure": {"cell": {"a": 4.6, "b": 4.697, "c": 12.065}, "sites": [["Ba", "2a", 0, 0, 0], ["Sr", "2b", 0.5, 0, 0.2839], ["Au", "2a", 0, 0, 0.7084], ["Zn", "2b", 0.5, 0, 0.593]], "relaxed_in": "r²SCAN", "before_relaxation": {"source": "a calculated one from the Alexandria database", "space_group": "Amm2", "cell": {"a": 4.675, "b": 4.638, "c": 12.29}, "sites": [["Ba", "2a", 0, 0, 0], ["Sr", "2b", 0.5, 0, 0.2828], ["Au", "2a", 0, 0, 0.7096], ["Zn", "2b", 0.5, 0, 0.5888]]}}, "notes_on_the_results": {"notes": ["No lower state came from starting with parallel spins."]}, "run_times": {"relaxation_and_ground_state": ["The learned potential PET-MAD, first guess at the structure, which DFT may not use (4 atoms): 14 s on 4 vCPUs (Intel Xeon).", "r²SCAN single point, 4 runs (4 atoms): from 10 s (256 k-points, light settings) to 18 s (256 k-points, spin-polarised, light settings) on 4 vCPUs (AMD EPYC), summing to 55 s.", "r²SCAN relaxation (4 atoms, 288 k-points, 6 steps): 25 s on 4 vCPUs (AMD EPYC).", "r²SCAN relaxation (4 atoms, 1,600 k-points, 4 steps): 25 s on 16 vCPUs (AMD EPYC).", "r²SCAN single point with band energies (4 atoms, 420 k-points, bands at 284 k-points): 24 s on 4 vCPUs (AMD EPYC).", "r²SCAN single point with density of states (4 atoms, 1,296 k-points): 41 s on 4 vCPUs (AMD EPYC).", "r²SCAN+SOC single point with density of states (4 atoms, 1,296 k-points): 47 s on 16 vCPUs (AMD EPYC).", "Together these used 30 vCPU-minutes."]}}